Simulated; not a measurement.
{"formula": "Ni2Pt5Si", "space_group": "Pbam", "property": "magnetic ground state among collinear orders", "method": {"name": "r²SCAN", "program": "dft", "known_error": "On metals of V to Ni other than oxides and halides in our tests, it told rightly whether a magnet has a net moment or is an antiferromagnet in 82 of 96, made strong magnets' net moments 14% too large on average, and gave moments to 13 of 22 that have no magnetic order. Its competing phases and elements may have used any of our builds. Put on one zero, their energies agreed within 0.13 meV per atom in nine of ten, but about one magnetic run in fifty ended in another state."}, "notes": ["The moments are spins alone, and a site's is that within a sphere whose radius is about 0.4 of its atom's shortest bond.", "A label such as Pt2 counts that element's sites, in the structure's order.", "The values with spin–orbit coupling rest on a further run, with no atom moved and the spins started along c. All the others leave it out.", "Plain r²SCAN's moments in the antiferromagnetic metals that we tested were about right where the measured ones are large, but 1 to 2 μB too high where those are about 2 μB or less. Plain r²SCAN also gives moments, small or large, to many metals that have no magnetic order."], "caution": "Some of these results are doubtful; see the notes after them.", "values": {"magnetic_order": "antiferromagnetic", "kind_of_order_is_decided_in_this_method": true, "net_moment_μB_per_formula_unit": 0.0, "site_moments_μB": {"Ni": [1.02, -1.02], "Pt2": [0.05, -0.05, 0.03, -0.03], "Pt3": [0.12, -0.12]}, "with_spin_orbit": {"sizes_of_spin_moments_μB": {"Ni": 0.95}}, "without_it_on_the_same_k_points": {"sizes_of_spin_moments_μB": {"Ni": 1.01}}, "list_of_orders": [{"order": "the ground state's order (spins opposed in 2/3 of the Ni–Ni pairs at 3.51 Å and none at 3.98 Å)", "energy_meV_per_magnetic_atom": -18.6}, {"order": "spins opposed in none of the Ni–Ni pairs at 3.51 Å and all at 3.98 Å", "energy_meV_per_magnetic_atom": -8.3}, {"order": "spins opposed in 1/3 of the Ni–Ni pairs at 3.51 Å and none at 3.98 Å", "energy_meV_per_magnetic_atom": -4.9}, {"order": "spins opposed in 2/3 of the Ni–Ni pairs at 3.51 Å and all at 3.98 Å", "energy_meV_per_magnetic_atom": -2.8}, {"order": "parallel spins", "energy_meV_per_magnetic_atom": 0}, {"order": "spins opposed in all of the Ni–Ni pairs at 3.51 Å and none at 3.98 Å", "energy_meV_per_magnetic_atom": 3.1}]}, "structure": {"cell": {"a": 5.385, "b": 10.409, "c": 3.961}, "sites": [["Ni", "4g", 0.1821, 0.1397, 0], ["Pt", "2b", 0, 0, 0.5], ["Pt", "4g", 0.1921, 0.3974, 0], ["Pt", "4h", 0.0698, 0.7333, 0.5], ["Si", "2d", 0, 0.5, 0.5]], "relaxed_in": "r²SCAN", "starting_structure": "a calculated one from the Alexandria database"}, "ground_state": {"method": "r²SCAN", "program": "dft", "energy_above_hull_meV_per_atom": 59}, "notes_on_the_results": {"notes": ["By their coarse meshes of k-points, the list's energies can be several meV off.", "Spins are opposed in all of the Ni–Ni pairs at 3.51 Å and in half at 3.54 Å.", "This is the lowest state found from 14 collinear starts. The list's distances and energies, per Ni, are from rougher runs with fewer k-points, on the structure relaxed from parallel spins. With the two compared states relaxed and with the full k-points, this state lies 22 meV per Ni below parallel spins. The list leaves out further states, from −1.9 up."]}}